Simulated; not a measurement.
{"formula": "LiBeN", "space_group": "P2_1/c", "property": "point defect", "of": {"defect": "Be on Li's site"}, "method": {"name": "r²SCAN supercell at one k-point, searched from several starting structures in PBEsol, corrected for its size, and set against HSE06's band edges", "program": "VASP 6.6.1, with our DFT code for the band edges and the permittivity, and pydefect 0.10.1 for the correction"}, "notes": ["Charges from +1 to −1 were calculated, in a supercell of 96 atoms whose images lie 9.8 Å apart. There, at one mean-value k-point, away from Γ, VASP relaxed eleven defect structures with PBEsol, and then, with r²SCAN, the best at each charge that the defect held. A relaxation stops, often at its first step in the second functional, once it is predicted to gain under 4 meV more in the first or 8 meV in the second, and that gain is counted. One that runs out of steps may have up to 50 meV left. The size correction (after Kumagai and Oba) uses a static permittivity of 7.2 to 10.4 by axis.", "Aligned by the mean electrostatic potential, HSE06's valence-band top lies 0.66 eV below r²SCAN's, and its conduction-band bottom 0.01 eV below r²SCAN's, whose gap is 3.25 eV with the supercell's settings. Unless it is said below, a deep level stays put while those edges move, so its depth changes by that edge's shift.", "The remaining notes are on the crystal's structure and ground state.", "The gap in r²SCAN is typically 20 to 30% too narrow, by our tests."], "caution": "Some of these results are doubtful; see the notes after them.", "values": {"host_band_gap_eV": 3.9, "stable_charges": [1, 0], "further_charges_may_be_stable": true, "transition_levels": [{"charges": "+1/0", "above_valence_band_eV": null, "below_conduction_band_eV": null}], "formation_energy_with_fermi_level_at_valence_band_top_eV": {"+1": -1.76, "0": null, "-1": 6.16}, "formation_energy_with_fermi_level_in_mid_gap_eV": 0.19, "growth_for_these_energies": {"favours_the_defect": "most", "chemical_potentials_from_elements_at_0_K_eV": {"Be": -0.1, "Li": 0.0}, "in_equilibrium_with": ["elemental Li", "solid Be₃N₂ from the Materials Project"]}, "opposite_growth": {"chemical_potentials_from_elements_at_0_K_eV": {"Be": -1.68, "Li": -0.28}, "in_equilibrium_with": ["N₂ gas at 1000 K and 1 bar", "solid Li₄BeN₂ from OQMD"], "adds_to_formation_energy_eV": 1.29}}, "structure": {"cell": {"a": 4.518, "b": 4.722, "c": 5.777, "beta": 125.09}, "sites": [["Li", "4e", 0.1763, 0.042, 0.4119], ["Be", "4e", 0.4189, 0.6073, 0.6071], ["N", "4e", 0.3482, 0.6958, 0.3001]], "relaxed_in": "r²SCAN", "starting_structure": "a measured one from the Crystallography Open Database"}, "ground_state": {"method": "r²SCAN", "program": "our DFT code", "energy_above_hull_meV_per_atom": 0, "magnetic_order": "none"}, "notes_on_the_results": {"notes": ["The level (+1/0) isn't settled: at a charge of 0, the search for a trapped electron found only one that has at most a quarter of its orbital on any one atom, and whose depth this method can't give. It isn't known whether the defect can turn negative.", "At a charge of +1, it has 4 N at 1.79 to 1.92 Å, 3 Be at 2.14 to 2.57 Å and 2 Li at 2.35 to 2.49 Å, where Li had 4 N at 2.07 to 2.21 Å, 3 Be at 2.29 to 2.52 Å and 2 Li at 2.37 to 2.52 Å.", "At a charge of −1 it or the atoms near it can rearrange, but the best such structure that was found misses being stable by 0.22 eV where it comes nearest: it has 3 N at 1.83 to 1.91 Å, 5 Be at 2.15 to 2.49 Å and 1 Li at 2.48 Å, where Li had 4 N at 2.07 to 2.21 Å, 3 Be at 2.29 to 2.52 Å and 2 Li at 2.37 to 2.52 Å (of which 1 Li is now 2.58 Å away and 1 N is now 2.66 Å away), and lies 0.3 Å off the site.", "These further numbers aren't settled. At a charge of 0 the search for a trapped electron found one that is bound by 0.46 eV, but only 15% of it lies on its leading atom. The distortion that traps the electron costs 1.34 eV, so that its light would peak at 2.10 eV.", "These numbers aren't settled, and are only for information. With the Fermi level at the valence-band top, the formation energy came out at 2.04 eV or less at a charge of 0. A bound isn't a run's energy, but that of the next charge with a weakly bound carrier added.", "N₂ is taken as no richer than at 1000 K and 1 bar, and all else is at 0 K. With the Fermi level less than 1.76 eV above the valence-band top its energy is below zero, so it would form until it had pushed the Fermi level back.", "Only the nearest neighbours are listed, so longer bonds may be left out. HSE06 often makes so wide a gap too narrow, by a few tenths of an eV or, in the widest, by over 2 eV, so levels may lie further from one edge or both than is given, and one just inside the true gap may be missed. The edges' error also passes into the formation energies of charged states, and of those with a shallow or localised carrier.", "The remaining notes are on the crystal's structure and ground state.", "Only estimates put some other structures of this formula higher, so one may still be lower. They rest partly on a stored DFT result in our DFT code's r²SCAN+rVV10, shifted by a fit to the scale of our DFT code's r²SCAN, and partly on structures that a learned potential relaxed, and DFT didn't."], "on_the_method": {"known_error": "This sort of defect wasn't checked systematically, but donors' levels deeper than 0.1 eV were 0.4 eV from measured ones on average, and anion vacancies' 0.6 eV; formation energies were 0.5 eV off for Schottky and Frenkel pairs, nearly all in halides, and a like calculation of neutral oxygen vacancies was 0.8 eV off."}}, "run_times": {"this_property": ["Our DFT code, r²SCAN single point (12 atoms, 90 k-points): 7 s on 4 vCPUs (AMD EPYC).", "Our DFT code, HSE06 single point with band energies (12 atoms, 48 k-points, bands at 1 k-point): 16 s on 16 vCPUs (AMD EPYC).", "Our DFT code, r²SCAN single point with band energies (12 atoms, 180 k-points, bands at 4 k-points): 7 s on 4 vCPUs (AMD EPYC).", "Our DFT code, r²SCAN DFPT Γ-point phonons, permittivity and Born charges with their ground state (12 atoms, 90 k-points, further k-points of its own for the field's response): 19 s on 16 vCPUs (AMD EPYC).", "pydefect, finite-size charge corrections, 13 runs: 2 to 4 s each on 4 vCPUs (AMD EPYC), summing to 33 s.", "Its runs, timed or not, include those on the perfect crystal, and any on an element, but not those behind its hull of competing phases."]}}